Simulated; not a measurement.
{"title": "On α-AlF₃(01-12) at its fivefold site, one Al atom takes 1 Cl in exchange for the surface's halide", "sort": "ligand exchange", "process": "A model of a step in thermal atomic layer etching. Materials and reagents are varied systematically, so this pair needn't be a known or workable etch.", "surface": "α-AlF₃(01-12) at its fivefold site. The reacting atom is one of the top Al atoms, chosen for its low coordination. It starts with 5 F as neighbours, of which no F is terminal.", "notation": "Each energy is that of its equation's right side less the left, so it's negative where energy is released. What isn't in square brackets is a gas.", "series": [{"series": "On fluorides and fluorinated surfaces, a metal atom takes 1 Cl in exchange for the surface's halide", "what_changes": "the surface", "here": "α-AlF₃(01-12) at its fivefold site"}, {"series": "On surfaces of AlF₃, a metal atom takes 1 Cl in exchange for the surface's halide", "what_changes": "the face or the site", "here": "α-AlF₃(01-12) at its fivefold site"}, {"series": "On the fivefold site of the (01-12) face of a trifluoride of corner-sharing octahedra, a metal atom takes 1 Cl in exchange for the surface's halide", "what_changes": "the compound", "here": "AlF₃"}, {"series": "On α-AlF₃(01-12) at its fivefold site, one Al atom takes 1 of an anionic ligand in exchange for the surface's halide", "what_changes": "the ligand", "here": "Cl"}, {"series": "On α-AlF₃(01-12) at its fivefold site, one Al atom takes one Cl after another", "what_changes": "their number", "here": 1}], "method": {"slab": "The slab was cut from the crystal, at r²SCAN+rVV10's lattice, as a stoichiometric and nonpolar one whose ending the learned potential PET-MAD chose. Both its sides were relaxed in r²SCAN+rVV10 before its lowest atoms were held. For this record DFT relaxed all but the 56 held atoms of the slab's 192 (Al₄₈F₁₄₄), in a periodic cell of 13.87 by 13.87 Å at 88° (1.92 nm²) that is 30 Å high.", "dft": "Plane-wave PAW DFT in our DFT code, with a cutoff of 570 eV (around which the plane waves fade out), the Γ point alone, Gaussian smearing of 0.02 eV and a dipole correction. Each gas is one molecule in a box, at the same cutoff. Structures were converged on r²SCAN+rVV10's own forces, to 0.03 eV/Å unless a doubt says otherwise, by our optimiser, in which a learned potential only chooses the next point. Each energy is then a single point with a search for lower electronic states, magnetic ones included. The values in HSE06-D3(BJ), rev-vdW-DF2, RPBE and ωB97M-V are such single points on r²SCAN+rVV10's structures, and not those methods' own minima or saddles. RPBE has no dispersion term, so can put a state that dispersion binds, as it does a large adsorbed molecule, far too high.", "search": "Each changed surface was searched with the potential PET-MAD-S 1.6, learned from r²SCAN without spin, with D3(BJ) added, in 144 to 576 relaxations from random starts, short hot dynamics, ligands placed anew and hops of anions. Only forms in which every ligand is whole and bonded to the reacting atom, and no other metal atom has moved by over 1.6 Å, were counted. Those counts include a deeper search, from new starts and with more moves of anions, for the surface without its Al atom and 3 F. The vacancy was also searched without the limit on moves. More starts were then made from these states' forms and their relatives' (with other ligands, or more or fewer, on this slab or a like one), and most were first relaxed and ranked with a second learned potential. Such a start led DFT to the given form of [the surface without its Al atom and 3 F, with its other metal atoms free to change sites]. This record's counts and times leave out that ranking, and the starts that weren't kept. Molecules' shapes and spins were searched with the learned potential OrbMol-v2. DFT relaxed the lowest one or few of each, and its own lowest is given. A lower form may exist.", "crystal": "The bulk crystal is AlF₃ in the space group R-3c, relaxed in r²SCAN+rVV10, with a 5×5×5 mesh of k-points."}, "known_errors": ["This sort missed our check against the temperatures at which chlorosilanes and TiCl₄ begin to etch fluoride powders, which tests only an order. Over 17 cases, the energy of an atom's whole removal from one flat face in r²SCAN+rVV10 put 28 of 38 like pairs (74%) in the measured order, where the mark was 75% and chance gives 50%. Those cases rest on seven slabs, and no other ligand or sort of surface was tested.", "A search with twice the effort and another seed led DFT to a form of one of the changed surfaces over 0.1 eV lower in 11 of 46 repeated cases (by up to 1.33 eV). Those repeats were made without any deeper search. On halides, slabs with 1.5 to 2.1 times the atoms changed 12 cases' energies by 0.076 eV on average (2.1% of their mean size), and by at most 0.22. VASP, on the same structures and where it found the same total moments, changed 26 cases' energies by 0.035 eV on average (1.3% of their mean size), and by at most 0.18. A finer k-mesh changed 24 cases' energies by 0.007 eV on average (0.2% of their mean size), and by at most 0.08.", "With two or more ligands on the atom, one search alone can miss a far lower form. ", "Molecules and crystals passed our check of the changes between like cases, against measured or tabulated enthalpies, which include the vibrations that these energies lack. r²SCAN+rVV10's mean errors, with their shares of the enthalpies' mean size, were 0.17 eV (5%) for 19 sublimations of halides, 0.10 eV (9%) for 13 gaseous dimers and adducts, 0.31 eV (33%) for 9 gas reactions that each exchange two to four F for Cl (half of it from InF₃ alone) and 0.33 eV (35%) for 4 reactions that form gaseous acetylacetonates. In the first two groups its values mostly lie above the enthalpies. On r²SCAN+rVV10's structures the four shares were 4, 8, 50 and 52% in HSE06-D3(BJ); 11, 10, 39 and 46% in rev-vdW-DF2; 43, 42, 41 and 53% in RPBE; 4, 5, 35 and 24% in ωB97M-V.", "Energies are electronic ones, extrapolated to no smearing, with no zero-point, thermal or entropy terms and no spin–orbit coupling. They hold for this slab and coverage, and the slab's size wasn't varied for this case.", "These are differences between minima. No barrier was calculated, nor any decomposition of the ligands, and each gas is the one written molecule, though some would condense or form larger ones."], "values": [{"quantity": "energy to take up the last ligand from its acid", "definition": "[the starting surface] + HCl → [the surface with 1 Cl on its Al atom and 1 F fewer] + HF", "eV": {"r²SCAN+rVV10": 1.0, "HSE06-D3(BJ)": 0.9, "rev-vdW-DF2": 0.97, "RPBE": 1.16, "ωB97M-V": 0.96}, "agreement": "The 4 methods with dispersion agree on the sign, and span 0.10 eV, or 10% of r²SCAN+rVV10's value. RPBE, without dispersion, has the same sign as r²SCAN+rVV10."}, {"quantity": "energy for the atom to leave with its ligands", "definition": "[the surface with 1 Cl on its Al atom and 1 F fewer] → [the surface without its Al atom and 3 F] + AlF₂Cl", "eV": {"r²SCAN+rVV10": 4.91, "HSE06-D3(BJ)": 4.49, "rev-vdW-DF2": 4.03, "RPBE": 2.28, "ωB97M-V": 4.71}, "agreement": "The 4 methods with dispersion agree on the sign, and span 0.88 eV, or 18% of r²SCAN+rVV10's value. RPBE, without dispersion, has the same sign as r²SCAN+rVV10."}, {"quantity": "energy for the atom to leave as its plain halide", "definition": "[the starting surface] → [the surface without its Al atom and 3 F] + AlF₃", "eV": {"r²SCAN+rVV10": 5.7, "HSE06-D3(BJ)": 5.23, "rev-vdW-DF2": 4.76, "RPBE": 3.24, "ωB97M-V": 5.46}, "agreement": "The 4 methods with dispersion agree on the sign, and span 0.94 eV, or 16% of r²SCAN+rVV10's value. RPBE, without dispersion, has the same sign as r²SCAN+rVV10."}, {"quantity": "energy of the whole removal from this site", "definition": "[the starting surface] + HCl → [the surface without its Al atom and 3 F] + AlF₂Cl + HF", "eV": {"r²SCAN+rVV10": 5.91, "HSE06-D3(BJ)": 5.39, "rev-vdW-DF2": 4.99, "RPBE": 3.43, "ωB97M-V": 5.67}, "agreement": "The 4 methods with dispersion agree on the sign, and span 0.92 eV, or 16% of r²SCAN+rVV10's value. RPBE, without dispersion, has the same sign as r²SCAN+rVV10."}, {"quantity": "energy of the vacancy's healing", "definition": "[the surface without its Al atom and 3 F] → [the surface without its Al atom and 3 F, with its other metal atoms free to change sites]", "eV": {"r²SCAN+rVV10": -0.71, "HSE06-D3(BJ)": -0.54, "rev-vdW-DF2": -0.72, "RPBE": -0.78, "ωB97M-V": -0.74}, "agreement": "The 4 methods with dispersion agree on the sign, and span 0.20 eV, or 28% of r²SCAN+rVV10's value. RPBE, without dispersion, has the same sign as r²SCAN+rVV10."}, {"quantity": "energy of the whole removal from the bulk crystal", "definition": "[one Al atom's share of the bulk crystal] + HCl → AlF₂Cl + HF", "eV": {"r²SCAN+rVV10": 3.64, "HSE06-D3(BJ)": 3.29, "rev-vdW-DF2": 3.07, "RPBE": 2.01, "ωB97M-V": 3.46}, "agreement": "The 4 methods with dispersion agree on the sign, and span 0.57 eV, or 16% of r²SCAN+rVV10's value. RPBE, without dispersion, has the same sign as r²SCAN+rVV10."}, {"quantity": "dimerisation energy of the product", "definition": "2 AlF₂Cl → (AlF₂Cl)₂", "eV": {"r²SCAN+rVV10": -2.2, "HSE06-D3(BJ)": -2.05, "rev-vdW-DF2": -1.88, "RPBE": -1.54, "ωB97M-V": -2.08}, "agreement": "The 4 methods with dispersion agree on the sign, and span 0.32 eV, or 15% of r²SCAN+rVV10's value. RPBE, without dispersion, has the same sign as r²SCAN+rVV10."}, {"quantity": "energy to take up the last ligand from another reagent", "definition": "[the starting surface] + SiCl₄ → [the surface with 1 Cl on its Al atom and 1 F fewer] + SiFCl₃", "eV": {"r²SCAN+rVV10": 0.45, "HSE06-D3(BJ)": 0.47, "rev-vdW-DF2": 0.49, "RPBE": 0.69, "ωB97M-V": 0.44}, "agreement": "The 4 methods with dispersion agree on the sign, and span 0.05 eV, or 11% of r²SCAN+rVV10's value. RPBE, without dispersion, has the same sign as r²SCAN+rVV10."}, {"quantity": "energy of the whole removal from this site by that reagent", "definition": "[the starting surface] + SiCl₄ → [the surface without its Al atom and 3 F] + AlF₂Cl + SiFCl₃", "eV": {"r²SCAN+rVV10": 5.36, "HSE06-D3(BJ)": 4.95, "rev-vdW-DF2": 4.51, "RPBE": 2.97, "ωB97M-V": 5.15}, "agreement": "The 4 methods with dispersion agree on the sign, and span 0.85 eV, or 16% of r²SCAN+rVV10's value. RPBE, without dispersion, has the same sign as r²SCAN+rVV10."}], "notes": ["In the search for the surface with 1 Cl on its Al atom and 1 F fewer, the learned potential met a form 0.71 eV below its own lowest, in which a ligand was no longer bonded to the reacting atom, and which DFT didn't calculate. That form was passed over, so the state may be metastable.", "The energies of leaving and removal are to the vacancy at the atom's own site. Adding the energy of healing gives them once its neighbours have moved."], "states": {"about": "All of these are r²SCAN+rVV10's, unless a key names another method. An atom's number is its place in the cell, and a bonded neighbour is any atom within about 1.3 times the sum of the covalent radii. A slab's gap and edges are those of the whole thin slab at its k-points, surface states and underside included, so they aren't the material's own. Where a molecule has no bound empty level, its LUMO is a state of its box. The dipole is the whole cell's, and is positive where its positive end is on top. Numbers differ from state to state. Positions are those of the reacting atom, its ligands and their bonded neighbours, or of the atoms around a vacancy, with the vacuum along +z.", "each": [{"state": "the starting surface", "formula": "Al₄₈F₁₄₄", "bonded_neighbours_Å": {"Al16": "F102 1.73, F103 1.75, F101 1.76, F100 1.76, F104 1.76"}, "bonds_that_tie_it_to_the_surface_Å": {"Al16": [1.73, 1.75, 1.76, 1.76, 1.76]}, "bader_charges_e": {"Al16": 2.66}, "gap_eV": {"r²SCAN+rVV10": 6.76, "HSE06-D3(BJ)": 8.2}, "band_edges_from_the_vacuum_eV": {"r²SCAN+rVV10": {"highest_filled": -10.18, "lowest_empty": -3.42}, "HSE06-D3(BJ)": {"highest_filled": -11.37, "lowest_empty": -3.17}}, "dipole_e_Å": 0.0, "positions_Å": "Al16 10.92 3.88 14.53; F100 12.66 4.09 14.42; F101 10.80 5.52 15.13; F102 10.51 4.20 12.88; F103 9.29 3.56 15.10; F104 11.20 2.14 14.41"}, {"state": "the surface with 1 Cl on its Al atom and 1 F fewer", "formula": "Al₄₈ClF₁₄₃", "other_starts_relaxed_by_dft_lie_higher_by_eV": [0.09, 0.12, 0.33], "bonded_neighbours_Å": {"Al16": "F101 1.74, F103 1.75, F102 1.77, F100 1.78, Cl192 2.20"}, "bonds_that_tie_it_to_the_surface_Å": {"Al16": [1.74, 1.75, 1.77, 1.78]}, "ligands'_bonds_to_metal_atoms_Å": ["Cl: Cl192–Al15 2.36, Cl192–Al16 2.20"], "rise_from_its_starting_place_Å": 0.04, "bader_charges_e": {"Al16": 2.62, "Cl192": -0.79}, "gap_eV": {"r²SCAN+rVV10": 6.6, "HSE06-D3(BJ)": 7.66}, "band_edges_from_the_vacuum_eV": {"r²SCAN+rVV10": {"highest_filled": -9.97, "lowest_empty": -3.37}, "HSE06-D3(BJ)": {"highest_filled": -10.78, "lowest_empty": -3.12}}, "dipole_e_Å": 0.05, "positions_Å": "Al15 11.15 7.51 14.92; Al16 10.94 3.78 14.57; F100 12.67 4.10 14.33; F101 10.54 4.21 12.93; F102 9.26 3.38 14.94; F103 11.28 2.08 14.40; Cl192 10.77 5.44 15.99"}, {"state": "HCl", "formula": "HCl", "bonded_neighbours_Å": {"H1": "Cl2 1.28"}, "bader_charges_e": {"H1": 0.29, "Cl2": -0.29}}, {"state": "HF", "formula": "HF", "bonded_neighbours_Å": {"H1": "F2 0.92"}, "bader_charges_e": {"H1": 0.72, "F2": -0.72}}, {"state": "the surface without its Al atom and 3 F", "formula": "Al₄₇F₁₄₁", "other_starts_relaxed_by_dft_lie_higher_by_eV": [0.11, 0.18, 0.31], "bonded_neighbours_Å": {"F100": "Al14 1.70", "F101": "Al17 1.64", "Al35": "F176 1.64, F146 1.74, F91 1.78, F103 1.85, F141 1.87", "Al15": "F174 1.64, F98 1.77, F97 1.80, F99 1.82, F137 1.84", "Al17": "F101 1.64, F60 1.76, F114 1.81, F64 1.83, F102 1.83", "Al44": "F179 1.64, F171 1.72, F166 1.77, F167 1.85, F172 1.88", "F99": "Al43 1.78, Al15 1.82", "Al43": "F170 1.73, F168 1.75, F172 1.76, F169 1.77, F99 1.78"}, "gap_eV": {"r²SCAN+rVV10": 6.02, "HSE06-D3(BJ)": 7.42}, "dipole_e_Å": 0.46, "positions_Å": "Al15 11.12 7.30 14.75; Al17 10.87 0.34 14.80; Al35 7.53 3.87 14.70; Al43 14.56 7.33 14.50; Al44 14.53 3.80 14.86; F99 12.89 7.02 15.03; F100 10.51 4.28 12.85; F101 11.01 1.89 15.33"}, {"state": "AlF₂Cl", "formula": "AlClF₂", "bonded_neighbours_Å": {"Al1": "F2 1.63, F3 1.63, Cl4 2.06"}, "bader_charges_e": {"Al1": 2.55, "F2": -0.87, "F3": -0.87, "Cl4": -0.81}, "homo_lumo_gap_eV": {"r²SCAN+rVV10": 6.95, "HSE06-D3(BJ)": 7.63}, "positions_Å": "Al1 8.05 7.89 8.24; F2 7.26 8.00 6.82; F3 8.28 6.42 8.90; Cl4 8.73 9.58 9.19"}, {"state": "AlF₃", "formula": "AlF₃", "bonded_neighbours_Å": {"Al1": "F4 1.63, F3 1.63, F2 1.63"}, "bader_charges_e": {"Al1": 2.6, "F4": -0.87}}, {"state": "the surface without its Al atom and 3 F, with its other metal atoms free to change sites", "formula": "Al₄₇F₁₄₁", "other_starts_relaxed_by_dft_lie_higher_by_eV": [0.34, 0.46, 0.76, 0.89], "bonded_neighbours_Å": {"Al44": "F101 1.77, F100 1.78, F99 1.81, F91 1.90, F102 1.93, F142 1.97", "F102": "Al17 1.89, Al44 1.93", "F99": "Al44 1.81, Al15 1.90", "F100": "Al44 1.78, Al14 1.80", "F101": "Al44 1.77, Al35 1.84", "Al35": "F177 1.63, F175 1.81, F104 1.82, F178 1.83, F101 1.84", "Al16": "F136 1.76, F149 1.78, F105 1.80, F178 1.82, F104 1.82, F103 1.83", "Al33": "F171 1.63, F148 1.77, F147 1.80, F172 1.81, F166 1.89"}, "gap_eV": {"r²SCAN+rVV10": 6.68, "HSE06-D3(BJ)": 8.1}, "dipole_e_Å": 0.27}, {"state": "(AlF₂Cl)₂", "formula": "Al₂Cl₂F₄", "bonded_neighbours_Å": {"Al1": "F2 1.63, F3 1.80, F7 1.80, Cl4 2.06", "Al5": "F6 1.63, F7 1.80, F3 1.80, Cl8 2.06"}, "bader_charges_e": {"Al1": 2.58, "Al5": 2.58, "F7": -0.9, "Cl8": -0.81}}, {"state": "SiCl₄", "formula": "SiCl₄", "bonded_neighbours_Å": {"Si1": "Cl3 2.02, Cl2 2.02, Cl5 2.02, Cl4 2.02"}, "bader_charges_e": {"Si1": 3.03, "Cl5": -0.76}}, {"state": "SiFCl₃", "formula": "SiCl₃F", "bonded_neighbours_Å": {"Si1": "F2 1.57, Cl3 2.01, Cl4 2.01, Cl5 2.01"}, "bader_charges_e": {"Si1": 3.14, "F2": -0.86, "Cl5": -0.76}}]}, "run_times": ["r²SCAN+rVV10 relaxation in our DFT code, with the learned potential PET-MAD choosing the steps, 14 runs (188 to 192 atoms): 57 to 247 s each on 16 vCPUs (AMD EPYC, AMD EPYC 9755, Intel Xeon 6975P-C).", "r²SCAN+rVV10 single point in our DFT code, with a search for lower electronic states, 14 runs (188 to 192 atoms): 75 to 232 s each on 16 vCPUs (AMD EPYC, AMD EPYC 9755, Intel Xeon 6975P-C).", "search for low forms with the learned potential PET-MAD and D3(BJ), 3 runs (188 to 192 atoms): 3,221 to 7,490 s each on 16 vCPUs (AMD EPYC).", "search for low forms with the learned potential PET-MAD and D3(BJ), 3 runs (188 to 192 atoms): 2,976 to 3,801 s each on 32 vCPUs (AMD EPYC).", "rev-vdW-DF2 single point in our DFT code, with a search for lower electronic states, 4 runs (188 to 192 atoms): 57 to 162 s each on 16 vCPUs (AMD EPYC, AMD EPYC 9755).", "RPBE single point in our DFT code, with a search for lower electronic states, 4 runs (188 to 192 atoms): 40 to 109 s each on 16 vCPUs (AMD EPYC, AMD EPYC 9755).", "HSE06-D3(BJ) single point in our DFT code, with a search for lower electronic states, 3 runs (188 to 192 atoms): 16 to 24 s each on one H200.", "ωB97M-V single point in our DFT code, with a search for lower electronic states, 3 runs (188 to 192 atoms): 45 to 52 s each on one H200.", "search for a molecule's low forms with the learned potential OrbMol-v2, 7 runs (2 to 7 atoms): 9 to 26 s each on 8 vCPUs (AMD EPYC).", "r²SCAN+rVV10 relaxation of a molecule in our DFT code, with the learned potential OrbMol-v2 choosing the steps, 7 runs (2 to 8 atoms): 12 to 20 s each on 16 vCPUs (AMD EPYC).", "r²SCAN+rVV10 single point of a molecule in our DFT code, with a search for lower electronic states, 7 runs (2 to 8 atoms): 29 to 42 s each on 8 vCPUs (AMD EPYC).", "rev-vdW-DF2 single point of a molecule in our DFT code, with a search for lower electronic states, 7 runs (2 to 8 atoms): 18 to 26 s each on 8 vCPUs (AMD EPYC).", "RPBE single point of a molecule in our DFT code, with a search for lower electronic states, 7 runs (2 to 8 atoms): 9 to 14 s each on 8 vCPUs (AMD EPYC).", "HSE06-D3(BJ) single point of a molecule in our DFT code, with a search for lower electronic states, 6 runs (2 to 5 atoms): 17 to 28 s each on 8 vCPUs (AMD EPYC).", "ωB97M-V single point of a molecule in our DFT code, with a search for lower electronic states, 6 runs (2 to 5 atoms): 59 to 99 s each on 8 vCPUs (AMD EPYC).", "HSE06-D3(BJ) single point in our DFT code, with a search for lower electronic states (188 atoms): 29 s on one H100.", "ωB97M-V single point in our DFT code, with a search for lower electronic states (188 atoms): 46 s on one H100.", "HSE06-D3(BJ) single point of a molecule in our DFT code, with a search for lower electronic states (8 atoms): 12 s on one H200.", "ωB97M-V single point of a molecule in our DFT code, with a search for lower electronic states (8 atoms): 16 s on one H200.", "r²SCAN+rVV10 single point of the bulk crystal in our DFT code, with a search for lower electronic states (8 atoms): 4 s on 16 vCPUs (AMD EPYC).", "rev-vdW-DF2 single point of the bulk crystal in our DFT code, with a search for lower electronic states (8 atoms): 4 s on 16 vCPUs (AMD EPYC).", "RPBE single point of the bulk crystal in our DFT code, with a search for lower electronic states (8 atoms): 3 s on 16 vCPUs (AMD EPYC).", "HSE06-D3(BJ) single point of the bulk crystal in our DFT code, with a search for lower electronic states (8 atoms): 42 s on 16 vCPUs (AMD EPYC).", "ωB97M-V single point of the bulk crystal in our DFT code, with a search for lower electronic states (8 atoms): 23 s on one H200."]}